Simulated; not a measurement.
{"material": "amorphous SiO₂/largely crystalline HfO₂ with an oxide layer of Tm, at 10.9×10¹⁴ cations/cm²", "family": "thinner and thicker dipole layers between amorphous silica and largely crystalline hafnia", "design": {"dopant": "Tm", "codopant": null, "share": 50, "cations": 12}, "added_cations_1e14_per_cm2": {"Tm": 10.88}, "method": "Learned potentials made this structure. NEP89 quenched the two films, and PET-MAD relaxed them, and then, with every mass set to 25 u, melted the middle of the stack at 5000 K, held it at 3200 K for 4.5 ps, cooled it to 1400 K in 9 ps and then to 100 K, and relaxed it. r²SCAN in our DFT code at 500 eV (PAW, Γ point, dipole correction) then relaxed it for up to 12 steps, towards 0.12 eV/Å. Atoms tagged 0 stayed where the potentials put them, and those tagged 2 moved as one body. The undoped stacks' and crystalline oxides' values were calculated beforehand in our DFT code, with the same PAW files. A threshold shift is the vacuum step of a blank, which is the same stack with a layer of HfO₂, less this stack's. The learned potential is poor for open 4f shells, so it melted Lu in place of Tm, and only the DFT relaxation tells the two apart. There Tm is trivalent, with its 4f electrons held in the core, so their levels are left out of the gap. The blank's layer has as many cations as this one. What HSE06 adds to the blank is taken from a blank with eight. No cell was tested for whether bonds still join the silica to the hafnia.", "check_against_measurements": "At this dose the method failed its check. With La, Al and Y, mean shifts from the blank were 0.37 V off, where predicting no shift gives 0.29, though the three came out in the measured order. From the stack with no layer, which wasn't the check's zero, they were 0.20 V off. The measured values were interpolated or scaled from other doses, and the other elements and quantities are unchecked at this one. No measured shift was compared for Tm.", "limits": "There is no silicon channel, gate metal or fixed charge, and the layer was put at the interface by hand. The potentials have no explicit long-range electrostatics. PET-MAD's energies favour large dipoles more than r²SCAN's do, so it probably exaggerates differences between layers. The slab's free faces can set its gap. The melt's height is fixed by an assumed volume for each oxide, which the added thickness mostly repeats.", "note": "This is one small glass. Its step scatters from glass to glass by 0.6 to 1.2 V, depending on the layer, so only the mean of many is a prediction. A state's shares are as our DFT code divides it among the atoms, and another division would give other shares.", "caution": "Some of these results are doubtful; see the notes after them.", "zero_of_the_shifts": "The blank only adds HfO₂ to HfO₂, which should shift nothing, yet its vacuum step lies 0.41 ± 0.05 V from that of the stack with no layer, for an unknown cause. So the zero of these shifts is unsure by about that much, and those from the blank were mostly more negative than the measured ones. This layer's mean shift is negative from the blank and positive from the stack with no layer, so the calculation doesn't show which way it moves a threshold.", "threshold_shift_of_all_cells_V": {"mean": -0.392, "standard_error": 0.08, "cells": 128, "mean_from_the_stack_with_no_layer": 0.018}, "r2SCAN": {"vacuum_step_hafnia_less_silica_eV": -1.303, "slab_gap_eV": 3.647, "highest_filled_state_shares": {"O": 0.93, "Si": 0.0, "Hf": 0.01, "Tm": 0.06}, "lowest_empty_state_shares": {"O": 0.39, "Si": 0.0, "Hf": 0.61, "Tm": 0.0}, "threshold_shift_V": -0.424, "largest_force_left_eV_per_angstrom": 0.096, "dopants": {"Tm": {"effective_coordination_number": 5.13, "oxygen_bond_angstrom": 2.196, "share_of_its_oxygens_on_Si": 0.28, "share_of_its_oxygens_on_Hf": 0.53}}, "Si_O_Si_bridges": 44, "oxygens_on_one_Si": 8, "O_O_bonds": 0}, "structure_from_the_learned_potentials": {"cell_angstrom": [10.5, 10.5, 30.0], "elements": "O O O Si O Si Si Si Si O O O Si O O Si O O Si O Si O O Si O Si O Si O Si O O O O O Si O O Si O Si O O O O O O Si O O O O O O O Si O Si Si Si Si O Si O O O O O Si O O O O Hf O Hf Hf O O O O O O O O O Hf Hf O O O Hf O Hf O O O O Hf O Hf O O O Hf O Hf Hf O O O O Hf Hf Hf O Hf Hf O Hf O O O Hf Hf Hf O O O Hf O Hf O O O O O O O O Hf O O O O Tm O Tm O O O O O O Tm Tm O O O O O Tm Tm Tm O Tm Tm O O Tm Tm O Tm O", "tags": "101001111001011111000011000010001111110101010010000100011110101101010100221221221222211121211122222122112111212212211112111122121221112121111222111111111111111111111111111111", "positions_angstrom": [[2.642, 4.859, 10.452], [8.64, 5.703, 7.461], [4.159, 8.458, 10.117], [5.654, 4.928, 6.651], [6.681, 10.021, 8.76], [5.803, 0.871, 9.066], [2.974, 4.027, 11.867], [1.33, 8.778, 11.61], [1.549, 4.764, 9.191], [6.353, 4.644, 8.097], [8.553, 8.902, 7.342], [8.832, 10.488, 12.371], [1.719, 0.686, 8.442], [6.829, 8.236, 12.203], [8.484, 6.129, 11.808], [9.542, 0.222, 10.977], [4.466, 0.438, 9.928], [0.358, 9.852, 10.952], [2.967, 1.622, 5.873], [2.766, 3.223, 5.562], [8.082, 9.222, 8.84], [2.188, 3.916, 7.93], [8.091, 7.96, 9.822], [0.74, 2.592, 10.683], [8.873, 7.211, 5.314], [7.969, 4.474, 8.308], [9.904, 9.843, 5.302], [2.728, 4.519, 6.515], [6.912, 3.806, 12.012], [0.227, 0.651, 5.842], [0.451, 7.987, 6.683], [4.494, 1.259, 5.379], [6.281, 1.636, 12.858], [8.922, 10.452, 9.536], [8.294, 4.316, 9.852], [2.749, 8.305, 9.31], [1.543, 1.631, 9.704], [6.423, 6.057, 10.619], [8.563, 2.838, 5.92], [9.956, 1.81, 11.261], [8.208, 5.837, 5.89], [6.397, 1.971, 10.156], [2.876, 1.287, 7.467], [4.986, 10.105, 12.412], [8.455, 3.114, 7.533], [5.592, 3.574, 5.786], [0.165, 6.729, 15.02], [9.53, 8.482, 6.129], [0.432, 0.506, 7.458], [6.58, 5.996, 5.843], [1.726, 0.815, 5.18], [2.179, 9.762, 8.962], [4.114, 5.325, 6.777], [0.811, 6.047, 8.469], [7.326, 1.817, 5.504], [7.42, 7.274, 11.146], [2.655, 9.701, 11.856], [4.136, 9.797, 11.106], [10.261, 8.15, 14.311], [1.43, 6.865, 7.217], [5.897, 2.561, 11.593], [1.761, 5.754, 6.066], [7.553, 4.977, 11.113], [0.349, 3.91, 9.861], [8.563, 4.352, 5.234], [2.897, 4.732, 13.333], [5.712, 1.647, 7.618], [1.733, 7.694, 10.457], [5.797, 2.002, 6.047], [9.396, 3.478, 13.808], [2.737, 7.598, 7.848], [9.898, 2.016, 5.538], [8.158, 3.068, 23.006], [9.632, 10.067, 24.391], [1.646, 8.233, 21.12], [9.634, 3.067, 24.391], [1.794, 8.317, 23.288], [1.476, 6.559, 18.95], [0.428, 4.815, 24.758], [2.908, 6.567, 23.003], [8.3, 1.06, 14.858], [5.629, 6.569, 22.809], [8.487, 1.318, 24.819], [3.235, 4.817, 24.817], [8.156, 6.57, 23.007], [9.666, 8.487, 20.376], [8.137, 1.675, 19.26], [8.083, 8.174, 18.907], [0.427, 8.318, 24.761], [4.399, 8.414, 20.992], [5.628, 10.067, 22.81], [0.418, 10.013, 20.692], [6.316, 4.803, 21.138], [5.604, 6.698, 20.695], [0.381, 3.066, 22.803], [5.676, 1.317, 24.766], [2.91, 3.067, 23.002], [8.487, 8.319, 24.82], [4.382, 3.066, 24.393], [1.888, 10.047, 19.279], [7.045, 1.318, 23.295], [3.234, 1.318, 24.816], [9.43, 6.022, 19.369], [0.637, 4.511, 16.583], [7.046, 4.818, 23.293], [7.142, 8.441, 17.082], [0.338, 6.66, 20.658], [5.695, 9.952, 20.459], [0.378, 10.066, 22.804], [4.446, 1.075, 20.318], [0.379, 6.568, 22.804], [8.488, 4.82, 24.818], [3.058, 8.227, 19.363], [7.043, 8.318, 23.296], [1.797, 4.815, 23.288], [3.3, 10.16, 15.554], [7.96, 4.706, 18.718], [0.449, 2.493, 17.095], [5.136, 6.964, 15.628], [4.378, 10.067, 24.394], [1.625, 1.374, 21.138], [5.061, 2.768, 14.979], [6.847, 6.481, 19.092], [2.752, 4.872, 18.714], [1.796, 1.318, 23.287], [9.632, 6.568, 24.39], [7.434, 10.201, 19.093], [5.676, 4.816, 24.763], [0.928, 2.336, 15.116], [4.379, 6.566, 24.393], [5.631, 3.066, 22.809], [2.713, 1.582, 19.411], [8.686, 3.532, 20.253], [3.978, 6.294, 19.562], [3.234, 8.317, 24.815], [1.309, 4.922, 21.146], [0.427, 1.318, 24.758], [1.327, 3.227, 18.94], [6.541, 3.07, 18.925], [6.873, 1.369, 21.072], [5.528, 2.952, 20.651], [2.906, 10.067, 23.003], [8.156, 10.068, 23.006], [5.675, 8.317, 24.768], [9.665, 8.397, 17.632], [4.466, 0.844, 14.352], [6.619, 4.953, 14.76], [7.212, 3.015, 14.366], [4.364, 3.163, 11.643], [6.952, 8.291, 21.007], [8.602, 8.302, 14.489], [10.111, 0.644, 17.232], [3.752, 3.431, 19.789], [9.751, 1.062, 20.23], [4.502, 4.872, 15.136], [1.601, 9.964, 16.761], [3.482, 4.747, 16.99], [2.24, 1.429, 17.486], [0.186, 9.561, 15.048], [2.746, 8.257, 17.386], [8.959, 2.945, 17.81], [0.143, 3.105, 20.726], [10.442, 6.43, 17.232], [10.012, 1.459, 13.79], [8.416, 5.663, 16.984], [0.658, 4.463, 14.474], [7.237, 6.778, 15.545], [4.777, 9.283, 18.731], [5.989, 10.113, 15.146], [7.01, 9.973, 13.293], [4.798, 8.839, 16.523], [1.677, 2.962, 11.966], [8.649, 9.886, 16.236], [0.56, 8.118, 12.866]]}, "structure_after_r2SCAN": {"cell_angstrom": [10.5, 10.5, 30.0], "elements": "O O O Si O Si Si Si Si O O O Si O O Si O O Si O Si O O Si O Si O Si O Si O O O O O Si O O Si O Si O O O O O O Si O O O O O O O Si O Si Si Si Si O Si O O O O O Si O O O O Hf O Hf Hf O O O O O O O O O Hf Hf O O O Hf O Hf O O O O Hf O Hf O O O Hf O Hf Hf O O O O Hf Hf Hf O Hf Hf O Hf O O O Hf Hf Hf O O O Hf O Hf O O O O O O O O Hf O O O O Tm O Tm O O O O O O Tm Tm O O O O O Tm Tm Tm O Tm Tm O O Tm Tm O Tm O", "tags": "101001111001011111000011000010001111110101010010000100011110101101010100221221221222211121211122222122112111212212211112111122121221112121111222111111111111111111111111111111", "positions_angstrom": [[2.666, 4.867, 10.405], [8.64, 5.703, 7.461], [4.193, 8.477, 10.094], [5.654, 4.928, 6.651], [6.681, 10.021, 8.76], [5.808, 0.874, 9.05], [2.996, 4.032, 11.804], [1.337, 8.827, 11.516], [1.553, 4.772, 9.176], [6.353, 4.644, 8.097], [8.553, 8.902, 7.342], [8.875, 10.446, 12.282], [1.719, 0.686, 8.442], [6.767, 8.236, 12.187], [8.463, 6.155, 11.802], [9.561, 0.231, 10.894], [4.46, 0.464, 9.886], [0.39, 9.884, 10.796], [2.967, 1.622, 5.873], [2.766, 3.223, 5.562], [8.082, 9.222, 8.84], [2.188, 3.916, 7.93], [8.123, 7.983, 9.838], [0.746, 2.61, 10.653], [8.873, 7.211, 5.314], [7.969, 4.474, 8.308], [9.904, 9.843, 5.302], [2.728, 4.519, 6.515], [6.86, 3.858, 11.968], [0.227, 0.651, 5.842], [0.451, 7.987, 6.683], [4.494, 1.259, 5.379], [6.328, 1.653, 12.775], [8.914, 10.49, 9.465], [8.305, 4.326, 9.849], [2.786, 8.317, 9.289], [1.569, 1.654, 9.689], [6.427, 6.088, 10.562], [8.563, 2.838, 5.92], [9.965, 1.816, 11.203], [8.208, 5.837, 5.89], [6.412, 1.994, 10.107], [2.876, 1.287, 7.467], [4.995, 10.151, 12.353], [8.455, 3.114, 7.533], [5.592, 3.574, 5.786], [0.142, 6.864, 14.879], [9.53, 8.482, 6.129], [0.432, 0.506, 7.458], [6.58, 5.996, 5.843], [1.726, 0.815, 5.18], [2.216, 9.768, 8.93], [4.114, 5.325, 6.777], [0.811, 6.047, 8.469], [7.326, 1.817, 5.504], [7.401, 7.3, 11.137], [2.653, 9.745, 11.793], [4.142, 9.826, 11.064], [10.247, 8.288, 14.186], [1.43, 6.865, 7.217], [5.904, 2.578, 11.536], [1.761, 5.754, 6.066], [7.544, 5.01, 11.085], [0.348, 3.932, 9.849], [8.563, 4.352, 5.234], [2.931, 4.796, 13.226], [5.712, 1.647, 7.618], [1.762, 7.704, 10.418], [5.797, 2.002, 6.047], [9.421, 3.508, 13.647], [2.737, 7.598, 7.848], [9.898, 2.016, 5.538], [8.286, 3.208, 22.77], [9.759, 10.207, 24.155], [1.765, 8.376, 20.908], [9.761, 3.207, 24.155], [1.922, 8.457, 23.052], [1.549, 6.683, 18.75], [0.555, 4.955, 24.523], [3.035, 6.707, 22.767], [8.325, 1.125, 14.716], [5.756, 6.709, 22.573], [8.614, 1.459, 24.584], [3.363, 4.957, 24.581], [8.284, 6.71, 22.771], [9.79, 8.619, 20.157], [8.28, 1.793, 19.006], [8.168, 8.26, 18.71], [0.554, 8.458, 24.526], [4.529, 8.57, 20.786], [5.755, 10.208, 22.574], [0.519, 10.152, 20.464], [6.457, 4.934, 20.891], [5.704, 6.832, 20.475], [0.509, 3.207, 22.567], [5.803, 1.457, 24.53], [3.037, 3.208, 22.767], [8.615, 8.46, 24.584], [4.509, 3.206, 24.157], [1.969, 10.175, 19.051], [7.172, 1.459, 23.059], [3.362, 1.458, 24.58], [9.499, 6.132, 19.227], [0.71, 4.615, 16.349], [7.174, 4.958, 23.057], [7.187, 8.504, 16.92], [0.442, 6.804, 20.442], [5.819, 10.099, 20.211], [0.506, 10.206, 22.568], [4.569, 1.211, 20.093], [0.507, 6.708, 22.568], [8.616, 4.96, 24.583], [3.162, 8.372, 19.181], [7.17, 8.459, 23.06], [1.924, 4.956, 23.052], [3.286, 10.22, 15.372], [8.024, 4.823, 18.558], [0.559, 2.626, 16.904], [5.205, 7.064, 15.415], [4.506, 10.207, 24.158], [1.749, 1.513, 20.907], [5.093, 2.885, 14.827], [6.904, 6.6, 18.875], [2.848, 5.008, 18.587], [1.923, 1.458, 23.051], [9.76, 6.708, 24.155], [7.563, 10.325, 18.81], [5.804, 4.957, 24.528], [0.994, 2.421, 14.929], [4.507, 6.706, 24.158], [5.758, 3.207, 22.573], [2.838, 1.719, 19.188], [8.751, 3.61, 20.069], [4.058, 6.441, 19.402], [3.362, 8.457, 24.579], [1.448, 5.061, 20.917], [0.554, 1.458, 24.523], [1.447, 3.355, 18.731], [6.641, 3.17, 18.674], [6.994, 1.477, 20.832], [5.66, 3.068, 20.412], [3.034, 10.208, 22.768], [8.283, 10.208, 22.771], [5.802, 8.457, 24.532], [9.757, 8.517, 17.432], [4.45, 0.965, 14.227], [6.687, 5.019, 14.65], [7.246, 3.071, 14.266], [4.35, 3.117, 11.59], [7.077, 8.426, 20.763], [8.602, 8.457, 14.352], [10.125, 0.809, 17.106], [3.876, 3.553, 19.598], [9.852, 1.195, 20.047], [4.556, 4.988, 14.983], [1.621, 10.046, 16.622], [3.587, 4.87, 16.878], [2.32, 1.535, 17.277], [0.189, 9.708, 14.89], [2.823, 8.351, 17.219], [9.09, 3.136, 17.631], [0.239, 3.242, 20.499], [10.52, 6.518, 17.056], [10.059, 1.471, 13.671], [8.497, 5.793, 16.842], [0.677, 4.519, 14.255], [7.313, 6.866, 15.366], [4.857, 9.449, 18.522], [5.996, 10.271, 15.064], [7.027, 10.024, 13.231], [4.835, 8.922, 16.336], [1.68, 2.993, 11.937], [8.632, 10.022, 16.152], [0.526, 8.197, 12.744]]}, "notes_on_the_results": {"known_limit": "Where our DFT code holds a lanthanide's 4f shell in the core, it uses pslibrary's PAW files with an added f projector. That projector was set by agreement with VASP, so a repeat in VASP isn't wholly independent. "}, "run_times": ["melt and quench of 2 cells with the learned potential PET-MAD, 64 runs (174 atoms): 3,238 to 5,021 s each on 4 vCPUs (AMD EPYC).", "r²SCAN relaxation in our DFT code, 128 runs (174 atoms): 156 to 1,093 s each on 16 vCPUs (AMD EPYC, Intel Xeon).", "HSE06 single point in our DFT code, 4 runs (174 atoms): 609 to 1,750 s each on 16 vCPUs (AMD EPYC, Intel Xeon)."]}